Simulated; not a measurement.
{"series": "Mo(110) | about 45 O atoms per nm² | another conductor", "what_changes": "that conductor, and with it the match of the lattices", "about": "These values are gathered from the members' own records, and the series may have further members that aren't given here. A pair of members is compared in the methods that have both. The methods disagree on it if two put it in opposite orders, each by more than any stated margin, and it's otherwise too close to tell if one is within that margin. Signs are counted likewise. A percentage is null where the mean size is within the margin. Agreement between methods doesn't show that they're right.", "quantities": [{"quantity": "the specific resistance at 300 K, in fΩ m²", "methods_and_checks": ["Landauer transmission at zero bias between perfect leads, by plane-wave DFT, with every method on one structure. The value is 1/G − (1/G₁ + 1/G₂)/2, where G₁ and G₂ are the ballistic conductances of the two leads alone. A join with foreign atoms is in the lowest form that was found with the conductors' faces free to rearrange, and not as a process would leave it. Leads of one conductor are aligned or twinned, so their clean join has no ordinary grain boundary and little or no resistance, whereas two conductors' has its own. Its values can differ twofold between nearly tied forms, or between repeats. This method missed its lab check. On sharp joins of 27 pairs of elemental metals, the main method differed from the resistances measured in cold, mostly sputtered multilayers by a factor of 1.8 on average, with 16 too high, and several off by over threefold. A magnet counted by a quarter of the sum of its two spins' resistances. Without the 4 pairs that mix most in those samples the mean factor was 1.6. Where two pairs' measurements differ by over 75%, it ordered them rightly 83% of the time. Through a layer of h-BN it was many orders of magnitude under the one measurement, whose transferred sheet may not have been in clean contact. We found no usable measurement for a conducting liner, a residue or a compound's join."], "members": [{"member": "Cu(111)", "note": "It has 45.2 per nm². 11:14 cells of Mo:Cu, with their closest rows 4° apart and strains of up to 1.7%. From the bottom up, the repeat's layers of atoms around the O are 11 Mo / 11 Mo / 11 O / 2 Mo / 9 O + 4 Mo (over 0.9 Å) / 8 O + 5 Mo (over 1.7 Å) / 7 O (over 0.8 Å) / 13 Cu / 14 Cu, with 2.2, 1.3, 1.5, 0.9, 2.4, 1.9, 1.7 and 2.0 Å between their mean heights. One plane there is crossed by no bond of under 3.09 Å between the leads' atoms. r²SCAN's resistance is with spin, and with moments of up to 1.4 μB at or near the join. Without spin the same structure has 11.8 fΩ m² (55% less). PBEsol and LDA kept moments too, so the value without spin needn't be the truer one. In PBEsol and LDA: some or all of the moments that the run started with faded. The largest moment between the leads is 1.4 μB in r²SCAN, 0.8 μB in PBEsol and 0.3 μB in LDA. Other forms, in r²SCAN: 30.4 (0.02 J/m² higher) and 23.8 (0.03 J/m² higher).", "r²SCAN": 26.1, "PBEsol": 14.9, "LDA": 10.7}, {"member": "Mo(110)", "note": "It has 44.5 per nm². From the bottom up, the repeat's layers of atoms around the O are 8 Mo / 8 Mo / 1 O / 7 Mo / 8 O / 3 Mo / 8 O + 1 Mo / 2 Mo / 8 O / 8 Mo / 8 Mo, with 2.2, 1.4, 0.9, 1.3, 1.3, 1.1, 1.0, 1.5, 1.3 and 2.2 Å between their mean heights. One plane there is crossed by no bond of under 3.14 Å between the leads' atoms. r²SCAN's resistance is with spin, and with moments of up to 1.0 μB at or near the join. Without spin the same structure has 7.77 fΩ m² (37% less). PBEsol and LDA lost those moments, which may be an artefact of r²SCAN, so the value without spin is the one to compare across methods. In PBEsol and LDA: some or all of the moments that the run started with faded. The largest moment between the leads is 1.0 μB in r²SCAN, 0.0 μB in PBEsol and 0.0 μB in LDA. Other forms, in r²SCAN: 8.64 (0.04 J/m² higher) and 15 (0.08 J/m² higher)."}, {"member": "Ru(0001)", "note": "It has 45.5 per nm². 14:15 cells of Mo:Ru, with their closest rows 11° apart and strains of up to 1.4%. From the bottom up, the repeat's layers of atoms around the O are 14 Mo / 14 Mo / 13 O / 1 O / 15 O + 6 Mo (over 1.7 Å) / 8 Mo / 15 O / 14 Mo / 15 Ru, with 2.2, 1.3, 0.7, 1.7, 1.5, 1.5, 1.4 and 2.1 Å between their mean heights. The plane there that the fewest bonds between the leads' atoms cross has 4% as many as in the lower crystal, counting a bond as fading from 2.77 to 3.1 Å. r²SCAN's resistance is with spin, and with moments of up to 0.9 μB at or near the join. Without spin the same structure has 7.49 fΩ m² (37% less). PBEsol and LDA lost those moments, which may be an artefact of r²SCAN, so the value without spin is the one to compare across methods. In PBEsol and LDA: some or all of the moments that the run started with faded. The largest moment between the leads is 0.9 μB in r²SCAN, 0.0 μB in PBEsol and 0.0 μB in LDA. Other forms, in r²SCAN: 26.5 (0.01 J/m² higher).", "r²SCAN": 11.8, "PBEsol": 6.45, "LDA": 6.37}, {"member": "W(110)", "note": "It has 44.3 per nm². 8:8 cells of Mo:W, with their closest rows 0° apart and strains of up to 0.3%. From the bottom up, the repeat's layers of atoms around the O are 8 Mo / 8 Mo / 1 O / 7 Mo / 8 O / 3 Mo / 8 O + 1 Mo (over 0.8 Å) / 2 Mo / 8 O / 8 W / 8 W, with 2.2, 1.4, 0.9, 1.3, 1.4, 1.1, 1.1, 1.6, 1.3 and 2.2 Å between their mean heights. One plane there is crossed by no bond of under 3.15 Å between the leads' atoms. r²SCAN's resistance is with spin, and with moments of up to 1.4 μB at or near the join. Without spin the same structure has 7.29 fΩ m² (70% less). PBEsol and LDA kept moments too, so the value without spin needn't be the truer one. In PBEsol and LDA: some or all of the moments that the run started with faded. In LDA: the program warned of changed order. The largest moment between the leads is 1.4 μB in r²SCAN, 0.9 μB in PBEsol and 0.2 μB in LDA. Other forms, in r²SCAN: 34.3 (0.01 J/m² higher) and 27.1 (0.14 J/m² higher).", "r²SCAN": 24.6, "PBEsol": 6.7, "LDA": 6.13}]}, {"quantity": "the least work of separation that was found, with the foreign atoms free to take either face, in J/m²", "methods_and_checks": ["Plane-wave DFT, at 0 K, with the other methods as single points. A join with foreign atoms is in the lowest form that was found with the conductors' faces free to rearrange, and not as a process would leave it. Leads of one conductor are aligned or twinned, so their clean join has no ordinary grain boundary and little or no resistance, whereas two conductors' has its own. Its values can differ twofold between nearly tied forms, or between repeats. The work of separation is the least that was found for a cut at the join, with the foreign atoms free to take any place on either face, so a fast crack may need more. The leads' atoms only relax after each such move, though that can rebuild a face. None comes from or goes to the bulk on parting, so the faces keep any vacancies of the join. Works of adhesion missed our lab check, on 12 similar pairs, nearly all with Cu. Clean cells at 0 K differed from the measurements, most of which were made hot, by 99% of their size on average (10 too high)."], "members": [{"member": "Cu(111)", "note": "It has 45.2 per nm². 11:14 cells of Mo:Cu, with their closest rows 4° apart and strains of up to 1.7%. From the bottom up, the repeat's layers of atoms around the O are 11 Mo / 11 Mo / 11 O / 2 Mo / 9 O + 4 Mo (over 0.9 Å) / 8 O + 5 Mo (over 1.7 Å) / 7 O (over 0.8 Å) / 13 Cu / 14 Cu, with 2.2, 1.3, 1.5, 0.9, 2.4, 1.9, 1.7 and 2.0 Å between their mean heights. One plane there is crossed by no bond of under 3.09 Å between the leads' atoms. A small or negative work, as in RPBE, is unsure, since these methods have no long-range dispersion and only r²SCAN relaxed the gap.", "r²SCAN": 0.76, "PBEsol": 0.72, "RPBE": 0.05}, {"member": "Mo(110)", "note": "It has 44.5 per nm². From the bottom up, the repeat's layers of atoms around the O are 8 Mo / 8 Mo / 1 O / 7 Mo / 8 O / 3 Mo / 8 O + 1 Mo / 2 Mo / 8 O / 8 Mo / 8 Mo, with 2.2, 1.4, 0.9, 1.3, 1.3, 1.1, 1.0, 1.5, 1.3 and 2.2 Å between their mean heights. One plane there is crossed by no bond of under 3.14 Å between the leads' atoms. On parting, 2 Mo of the leads moved by over 1 Å (up to 2.4), and the work includes whatever that rebuilding gains. A small or negative work, as in RPBE, is unsure, since these methods have no long-range dispersion and only r²SCAN relaxed the gap. A negative one can mean that the rearranged halves lie lower, or that the faces repel at that gap in that method.", "r²SCAN": 0.92, "PBEsol": 0.81, "RPBE": -0.04}, {"member": "Ru(0001)", "note": "It has 45.5 per nm². 14:15 cells of Mo:Ru, with their closest rows 11° apart and strains of up to 1.4%. From the bottom up, the repeat's layers of atoms around the O are 14 Mo / 14 Mo / 13 O / 1 O / 15 O + 6 Mo (over 1.7 Å) / 8 Mo / 15 O / 14 Mo / 15 Ru, with 2.2, 1.3, 0.7, 1.7, 1.5, 1.5, 1.4 and 2.1 Å between their mean heights. The plane there that the fewest bonds between the leads' atoms cross has 4% as many as in the lower crystal, counting a bond as fading from 2.77 to 3.1 Å. On parting, 2 Mo of the leads moved by over 1 Å (up to 1.5), and the work includes whatever that rebuilding gains.", "r²SCAN": 0.95, "PBEsol": 0.9, "RPBE": 0.16}, {"member": "W(110)", "note": "It has 44.3 per nm². 8:8 cells of Mo:W, with their closest rows 0° apart and strains of up to 0.3%. From the bottom up, the repeat's layers of atoms around the O are 8 Mo / 8 Mo / 1 O / 7 Mo / 8 O / 3 Mo / 8 O + 1 Mo (over 0.8 Å) / 2 Mo / 8 O / 8 W / 8 W, with 2.2, 1.4, 0.9, 1.3, 1.4, 1.1, 1.1, 1.6, 1.3 and 2.2 Å between their mean heights. One plane there is crossed by no bond of under 3.15 Å between the leads' atoms. On parting, 1 Mo of the leads moved by over 1 Å (up to 1.7), and the work includes whatever that rebuilding gains. A small or negative work, as in RPBE, is unsure, since these methods have no long-range dispersion and only r²SCAN relaxed the gap. A negative one can mean that the rearranged halves lie lower, or that the faces repel at that gap in that method.", "r²SCAN": 0.74, "PBEsol": 0.49, "RPBE": -0.01}], "agreement": {"margin": 0.05, "all methods": {"on_each_member's_sign": {"agree": 1, "disagree": 0, "too_close_to_tell": 3}, "on_each_pair's_order": {"agree": 2, "disagree": 1, "too_close_to_tell": 3}}, "PBEsol against r²SCAN": {"on_each_member's_sign": {"agree": 4, "disagree": 0}, "on_each_pair's_order": {"agree": 4, "disagree": 0, "too_close_to_tell": 2}, "mean_difference": -0.112, "mean_absolute_difference_as_percent_of_the_mean_size": 13.4, "mean_absolute_difference_in_changes_between_members_as_percent_of_their_mean_size": 87.3}, "RPBE against r²SCAN": {"on_each_member's_sign": {"agree": 1, "disagree": 0, "too_close_to_tell": 3}, "on_each_pair's_order": {"agree": 2, "disagree": 1, "too_close_to_tell": 3}, "mean_difference": -0.802, "mean_absolute_difference_as_percent_of_the_mean_size": 95.3, "mean_absolute_difference_in_changes_between_members_as_percent_of_their_mean_size": 100.0}}}]}